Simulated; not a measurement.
{"material": "amorphous Hf₅₃Zr₄₇ oxynitride with 25% N", "family": "amorphous high-κ oxides", "design": {"base": "Hf", "second": "Zr", "second_percent": 47, "third": null, "third_percent": 0, "fourth": null, "fourth_percent": 0, "nitrogen": 25}, "nominal_atomic_percent": {"Hf": 19.08, "N": 16.0, "O": 48.0, "Zr": 16.92}, "method": "The learned potential PET-MAD-S 1.6 cooled 6 melts of about 100 atoms (starting temperature 4300 to 4500 K) at 95 to 290 K/ps, with its pressure corrected to DFT's, to 45% of their starting temperature, and then to 300 K in a few ps. r²SCAN+rVV10 then relaxed each glass's atoms and volume at 0 K. Springs kept the hot anions from pairing. So fast a quench leaves more disorder than a real glass has, and the composition may really crystallise or unmix. VASP then calculated the cells in r²SCAN+rVV10 at one k-point, without spin. A cell counts as relaxed if no force is over 0.15 eV/Å. A learned potential proposes how the ions follow a strain or a field, and directions in which it slides are pinned. That can leave one cell's modulus a fifth too high. The moduli are Voigt's averages, an upper bound. Neighbours are counted within 1.32 times the cation's usual distance to its three nearest anions, and their means are over the cations. The mean bond length averages each kind of bond's median. The formation energy is from the elements' crystals and molecules, whose runs had their own cutoff and k-meshes, with no correction. The electrons' responses are plain r²SCAN's. The spectrum is of independent electrons on a finer mesh, with the empty bands raised by HSE06's shift. Tauc's line is fitted where α is 30,000 to 200,000 per cm, and no gap is given where it ends well below the cells' lowest transitions. The index is at 633 nm, from ε∞ in a finite field, with that spectrum's dispersion.", "check_against_measurements": {"summary": "Against measurements on dense films and bulk glasses of oxides and oxynitrides, this method's mean error, and its root-mean-square error in a change, were: density 1% low and 5% (45 cases); Young's modulus 18% low and 21% (29 cases); index 1% high and 3% (34 cases); dielectric constant κ 3% low and 37% (76 cases); Tauc gap 13% low and 23% (31 cases, and 1 with no value). Over amorphous materials of all sorts, they were 1% high and 2% for 50 bond lengths, and 1% high and 13% for 53 coordination numbers. No formation energy or thermal conductivity was compared.", "properties": {"density": {"bar": "met", "least_change_taken_as_resolved": "12%"}, "Young's modulus": {"bar": "missed, with an error in a change of 21% (23% among films), against a bar of 11% and 64% for predicting no change", "least_change_taken_as_resolved": "26%"}, "refractive index": {"bar": "missed, with an error in a change of 4.1% among films, against a bar of 3.5% and 19% for predicting no change", "least_change_taken_as_resolved": "7%"}, "dielectric constant κ": {"bar": "missed, with an error in a change of 37% (45% among films), against a bar of 15% and 90% for predicting no change", "least_change_taken_as_resolved": "57%"}, "Tauc gap": {"bar": "missed, with an error in a change of 23%, against a bar of 9% and 39% for predicting no change", "least_change_taken_as_resolved": "26%"}, "mean bond length": {"bar": "missed, with an error in a change of 2.7% among films, against a bar of 2% and 22% for predicting no change", "least_change_taken_as_resolved": "4%"}, "mean coordination number": {"bar": "missed, with an error in a change of 13% (15% among films), against a bar of 10% and 69% for predicting no change", "least_change_taken_as_resolved": "17%"}}}, "known_limit": "In the comparison with measurements, five of nine films with much La or Zr had a calculated κ of 1.6 to 1.8 times the measured one, though two of LaLuO₃ had a third too little. So a rise in κ that comes from adding either may not be real.", "density_g_per_cm3": {"mean": 7.769, "standard_error": 0.067, "cells": 6}, "youngs_modulus_gpa": {"mean": 141.787, "standard_error": 6.471, "cells": 6}, "refractive_index": {"mean": 2.361, "standard_error": 0.012, "cells": 4}, "static_dielectric_constant": {"mean": 26.656, "standard_error": 1.182, "cells": 4}, "tauc_gap_ev": {"mean": 3.59, "standard_error": 0.035, "cells": 4}, "mean_coordination": {"mean": 6.176, "standard_error": 0.064, "cells": 6}, "mean_bond_length_angstrom": {"mean": 2.133, "standard_error": 0.004, "cells": 6}, "formation_energy_ev_per_atom": {"mean": -3.141, "standard_error": 0.011, "cells": 6}, "reuss_lower_bound_on_youngs_modulus_gpa": 118.265, "neighbours": {"Hf": {"N": {"number": 1.737, "median_distance_angstrom": 2.14}, "O": {"number": 4.465, "median_distance_angstrom": 2.114}}, "N": {"Hf": {"number": 2.062, "median_distance_angstrom": 2.14}, "Zr": {"number": 1.812, "median_distance_angstrom": 2.162}}, "O": {"Hf": {"number": 1.767, "median_distance_angstrom": 2.114}, "Zr": {"number": 1.573, "median_distance_angstrom": 2.139}}, "Zr": {"N": {"number": 1.706, "median_distance_angstrom": 2.162}, "O": {"number": 4.441, "median_distance_angstrom": 2.139}}}, "spectrum": {"note": "Near and below the gap it includes the defect states that so fast a quench leaves.", "photon_energy_ev": [2.6, 3.1, 3.6, 4.1, 4.6, 5.1, 5.6, 6.1, 6.6], "epsilon_2": [0.0, 0.0, 0.025, 0.466, 1.518, 2.747, 3.82, 4.805, 5.373]}, "notes_on_the_results": {"remarks": ["2 of the 6 melts showed Bragg peaks at first, and ended amorphous only when cooled again, faster.", "HSE06's highest filled and lowest empty levels at Γ, which may be a defect's, lie 3.69, 3.63, 3.68, 3.61 eV apart in the cells. It puts the six levels on each side of the gap 0.88 eV further apart, on average, than r²SCAN does.", "Tauc's line is fitted to the cells' mean r²SCAN spectrum of independent electrons, raised by that much, where α is 30,000 to 200,000 cm⁻¹. α first reaches 10,000 cm⁻¹ at 3.80 eV and 100,000 cm⁻¹ at 4.55 eV.", "The cells' own indices are 2.360, 2.369, 2.385, 2.329, and those cells' mean density is 7.835 g/cm³."]}, "run_times": ["melt and quench on the learned potential PET-MAD-S 1.6 (with VASP's single points, to correct its pressure), 6 runs (100 atoms): 5,744 to 8,876 s each on 4 vCPUs (AMD EPYC).", "r²SCAN+rVV10 relaxation in VASP, 6 runs (100 atoms): 529 to 1,305 s each on 16 vCPUs (AMD EPYC).", "r²SCAN response to a field in VASP, 4 runs (100 atoms): 1,483 to 2,143 s each on 16 vCPUs (AMD EPYC).", "r²SCAN+rVV10 force constants in VASP, 4 runs (100 atoms): 546 to 637 s each on 16 vCPUs (AMD EPYC, Intel Xeon).", "r²SCAN+rVV10 elastic constants in VASP, 6 runs (100 atoms): 880 to 1,499 s each on 16 vCPUs (AMD EPYC, Intel Xeon).", "HSE06 levels in VASP, 4 runs (100 atoms): 206 to 336 s each on 16 vCPUs (AMD EPYC).", "r²SCAN optical spectrum in VASP, 4 runs (100 atoms): 595 to 975 s each on 16 vCPUs (AMD EPYC)."]}